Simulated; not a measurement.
{"formula": "Ti2SbP", "space_group": "R3m", "property": "electric field gradients and quadrupole couplings", "method": {"name": "r²SCAN", "program": "dft", "known_error": "In our tests on 74 crystals, 83 quadrupole couplings of various elements lay typically 10% from the measured ones, and within 25% four times in five, though small ones can be far off."}, "notes": ["The gradients are for atoms at rest. Vzz is the tensor's principal value of largest size. A coupling is the size of eQVzz/h, for the isotope's tabulated quadrupole moment Q (Stone, IAEA, INDC(NDS)-0833, 2021). A site's number counts its element's sites in the structure's order.", "Spin–orbit coupling is left out, which can move the gradients at and beside Sb. In our tests it moved some heavy elements' by next to nothing, and Bi's in Bi₂Se₃ by over half."], "caution": "Some of these results are doubtful; see the notes after them.", "values": {"sites": {"Ti1": {"Vzz_1e21_V_per_m2": -0.38, "asymmetry": 0.0, "isotope": "49Ti", "quadrupole_coupling_size_MHz": 2.29, "highest_NQR_line_MHz": 0.49}, "Ti2": {"Vzz_1e21_V_per_m2": -0.3, "asymmetry": 0.0, "isotope": "49Ti", "quadrupole_coupling_size_MHz": 1.77, "highest_NQR_line_MHz": 0.379}, "Sb": {"Vzz_1e21_V_per_m2": -5.04, "asymmetry": 0.0, "Vzz_axis": "along c", "isotope": "121Sb", "quadrupole_coupling_size_MHz": 66.2, "highest_NQR_line_MHz": 19.9}, "P": {"Vzz_1e21_V_per_m2": 1.35, "asymmetry": 0.0}}}, "structure": {"cell": {"a": 3.611, "c": 19.196}, "sites": [["Ti", "3a", 0, 0, 0], ["Ti", "3a", 0, 0, 0.1992], ["Sb", "3a", 0, 0, 0.4319], ["P", "3a", 0, 0, 0.6007]], "relaxed_in": "r²SCAN", "starting_structure": "a calculated one from the Alexandria database"}, "ground_state": {"method": "r²SCAN", "program": "dft", "energy_above_hull_meV_per_atom": 70, "magnetic_order": "none"}, "notes_on_the_results": {"notes": ["By Löwdin's projections, Sb's p orbital along the axis of Vzz holds 1.27 electrons, and the two across it 1.22 each on average. These counts move charge from anions to cations, so they compare only between sites with like neighbours, and to about 0.03 electron. In our tests an imbalance of under 0.2 electron followed the gradient poorly.", "At Ti1, Ti2 and P, a coarser mesh of k-points may change the gradient by up to a quarter, or by 0.04 × 10²¹ V/m² where it is small.", "The remaining notes are on the crystal's structure and ground state.", "The crystal lies 70 meV per atom above another structure of this formula, one from the Materials Project in space group P6_3/mmc.", "The ground state's bands, in r²SCAN, touch or overlap only slightly, and that functional can close a real gap."]}, "run_times": {"this_property": ["r²SCAN single point with electric field gradients, 2 runs (4 atoms): 14 s (6,250 k-points) and 40 s (16,384 k-points) on 16 vCPUs (Intel Xeon).", "r²SCAN single point (4 atoms, 2,916 k-points): 48 s on 4 vCPUs (Intel Xeon).", "Together these used 18 vCPU-minutes."]}}